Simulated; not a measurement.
{"formula": "SrLaTi2O6", "space_group": "I-42m", "property": "Bader charges", "method": {"name": "r²SCAN+U (U = 1.4 eV on Ti), with Bader's analysis of the density", "program": "our DFT code", "known_error": "In our tests on over 100 crystals, our DFT code's and VASP's mean charges of an element differed by 0.01 e in the median, and by about 0.3 e at most, in perchlorates, where our DFT code's match a calculation with all the electrons."}, "notes": ["A Bader charge is not an oxidation state: in a salt it's usually smaller, and in an alloy it also counts how the atoms share the space.", "Our own script averages the atoms' charges, and gives any maximum of the density on a bond between two like atoms of a non-metal or metalloid to those atoms.", "Electrons between the atoms, as in an electride, count as an atom's unless the density has a maximum there.", "The remaining notes are on the crystal's structure and ground state.", "r²SCAN+U can choose the wrong magnetic order, or give one to a crystal that really has none.", "A U can give moments to a compound with one d electron that really has none, as it does the metal SrVO₃, and VO₂, whose ions really pair."], "caution": "The crystal's structure or ground state is in some doubt; see the notes after the results.", "values": {"mean_charges_e": {"Sr": 1.61, "La": 2.14, "Ti": 2.22, "O": -1.37}, "mean_basin_volumes_Å3": {"Sr": 15.4, "La": 17.9, "Ti": 7.0, "O": 12.3}}, "structure": {"cell": {"a": 5.526, "c": 7.934}, "sites": [["Sr", "2a", 0, 0, 0], ["La", "2b", 0, 0, 0.5], ["Ti", "4d", 0, 0.5, 0.25], ["O", "4c", 0, 0.5, 0], ["O", "8i", 0.207, 0.207, 0.2554]], "relaxed_in": "r²SCAN+U (U = 1.4 eV on Ti)", "starting_structure": "a calculated one, made by putting other elements into a structure from the Materials Project or the Crystallography Open Database and relaxing it with the learned potential PET-OMat"}, "ground_state": {"method": "r²SCAN+U", "program": "our DFT code", "energy_above_hull_meV_per_atom": 11, "magnetic_order": "ferromagnetic"}, "notes_on_the_results": {"notes": ["The remaining notes are on the crystal's structure and ground state.", "Another structure of this formula, one built by analogy with a form of SrPrMn₂O₆, in space group Pc, lies 7 meV per atom below the crystal.", "The Ti ions lie on a symmetry axis and, by a rough count from the net moment, may have their d level partly filled, and no run started from a Jahn–Teller distortion that alternates from ion to ion. So r²SCAN+U could have missed a gap that needs such a distortion, or an order of the orbitals or charges.", "The crystal comes out as a metal with its U, which suits insulators: a U favours moments, and an order of charges or orbitals that would open a gap can be missed."]}, "run_times": {"this_property": ["Our DFT code, r²SCAN+U single point with Bader charges (10 atoms, 1,024 k-points, spin-polarised): 26 s on 16 vCPUs (AMD EPYC)."]}}